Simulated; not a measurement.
{"formula": "Ba2Cu2HfS5", "space_group": "C2/m", "property": "band gap", "method": {"name": "HSE06, without phonons or spin–orbit coupling, but for the values that name the coupling", "program": "dft", "known_error": "In our tests on nine compounds of Cu with an early transition metal, HSE06 was usually too wide, by 0.3 eV on average, and in two such oxides of Ag it was within 0.25."}, "notes": ["The change that spin–orbit coupling makes to the gap is from HSE06 made self-consistent with it.", "Coordinates of k are in the reciprocal axes of the conventional cell."], "structure": {"cell": {"a": 13.672, "b": 3.939, "c": 9.189, "beta": 116.07}, "sites": [["Ba", "4i", 0.1782, 0, 0.702], ["Cu", "4i", 0.4488, 0, 0.7079], ["Hf", "2a", 0, 0, 0], ["S", "2d", 0, 0.5, 0.5], ["S", "4i", 0.1417, 0, 0.2961], ["S", "4i", 0.3918, 0, 0.0536]], "relaxed_in": "r²SCAN", "starting_structure": "a calculated one, made by putting other elements into a structure from the Materials Project or the Crystallography Open Database and relaxing it with the learned potential PET-OMat"}, "values": {"band_gap_eV": 1.07, "gap_type": "indirect", "valence_top_at": "Γ", "conduction_bottom_at": "zone-boundary point k = (1, 0, 0)", "least_direct_gap_eV": 1.33, "least_direct_gap_at": "zone-boundary point k = (1, 0, 0)", "band_gap_with_spin_orbit_eV": 1.07, "least_direct_gap_with_spin_orbit_eV": 1.33}, "ground_state": {"method": "r²SCAN", "program": "dft", "energy_above_hull_meV_per_atom": 0, "band_gap_eV": 0.41, "band_gap_with_spin_orbit_eV": 0.41, "magnetic_order": "none"}, "run_times": {"this_property": ["HSE06 single point with band energies (10 atoms, 81 k-points, bands at 7 k-points): 40 s on 16 vCPUs (AMD EPYC).", "HSE06 single point (10 atoms, 24 k-points): 12 s on 16 vCPUs (AMD EPYC).", "HSE06+SOC single point (10 atoms, 24 k-points): 73 s on 16 vCPUs (AMD EPYC).", "Together these used 33 vCPU-minutes."]}}